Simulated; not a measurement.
{"formula": "GaSeCl", "space_group": "Pmn2_1", "property": "orbital make-up of the electronic states", "method": {"name": "r²SCAN+rVV10, with Löwdin's projections of the states", "program": "our DFT code", "known_error": "In our tests on 61 crystals, our DFT code and VASP agreed within 0.05 eV on a centre and 1 point on a share nine times in ten, but another choice of orbitals often changes a share by 10 to 60% of itself, and typically moves a centre by 0.1 eV, or by 0.3 for an early metal's d and 0.7 for a metal's p."}, "notes": ["Our DFT code projects the states on free atoms' orbitals, made orthogonal by Löwdin's method, and our own script averages over energy, so counts and shares are approximate.", "A shell's centre is the mean energy of the middle 80% of its filled states, over all its element's atoms, and its marks are the means around their 10% and 90% points. Its count includes its share of the bonds, so a formally empty shell has one too.", "Energies are from the valence-band top, and states are counted down to −17 eV. A shell may have gaps between its marks, so its centre is a mean and needn't be a level. Weight in a distant band can pull a mark far out, and the centre too.", "The shares of the highest filled and the lowest empty state are means over any states that are degenerate with them. Those within 0.3 eV can differ, since a flatter band nearby can outweigh that state.", "The rest of the states lies in shells that aren't named, such as most elements' outer s, or in no orbital, as between the atoms.", "These states are calculated without spin–orbit coupling, which would split Se 4p.", "The remaining notes are on the crystal's structure and ground state.", "The gap in r²SCAN+rVV10 is typically 20 to 30% too narrow, by our tests."], "structure": {"cell": {"a": 3.793, "b": 7.459, "c": 5.437}, "sites": [["Ga", "2a", 0, 0.1253, 0], ["Se", "2a", 0, 0.8438, 0.2223], ["Cl", "2a", 0, 0.358, 0.2338]], "relaxed_in": "r²SCAN+rVV10", "starting_structure": "a calculated one from the Alexandria database"}, "values": {"filled_shells": {"Ga 4s": {"electrons_per_atom": 1.0, "centre_eV": -6.68, "lower_mark_eV": -13.7, "upper_mark_eV": -3.9}, "Ga 4p": {"electrons_per_atom": 1.7, "centre_eV": null, "lower_mark_eV": null, "upper_mark_eV": -1.3}, "Se 4p": {"electrons_per_atom": 4.3, "centre_eV": -2.0, "lower_mark_eV": -5.2, "upper_mark_eV": -0.3}, "Cl 3p": {"electrons_per_atom": 5.4, "centre_eV": -1.63, "lower_mark_eV": -3.8, "upper_mark_eV": -0.4}}, "shares_within_0.3_eV_of_the_valence_band_top_percent": {"Se 4p": 56, "Cl 3p": 39, "Ga 4p": 2, "the rest": 2}, "shares_within_0.3_eV_of_the_conduction_band_bottom_percent": {"Ga 4s": 46, "Se 4p": 27, "Cl 3p": 7, "Ga 4p": 5, "the rest": 14}, "shares_of_the_highest_filled_state_percent": {"Se 4p": 65, "Cl 3p": 30, "Ga 4p": 3, "the rest": 2}, "shares_of_the_lowest_empty_state_percent": {"Ga 4s": 48, "Se 4p": 27, "Cl 3p": 6, "Ga 4p": 4, "the rest": 15}}, "ground_state": {"method": "r²SCAN+rVV10", "program": "our DFT code", "energy_above_hull_meV_per_atom": 0, "magnetic_order": "none"}, "notes_on_the_results": {"notes": ["Part of Ga 4p lies far down, among the s bands, which pull its lower mark down to −13.5 eV, and can pull its centre too, which comes out at −5.34 eV, so neither is given as a value."]}, "run_times": {"this_property": ["Our DFT code, r²SCAN+rVV10 single point with density of states (6 atoms, 140 k-points, 1,200-point k-mesh for the density of states): 13 s on 16 vCPUs (AMD EPYC)."]}}